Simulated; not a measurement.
{"material": "amorphous SiO₂/largely crystalline HfO₂ with an oxide layer of 50% Sm and 50% V", "family": "dipole layers between amorphous silica and largely crystalline hafnia", "design": {"dopant": "Sm", "codopant": "V", "share": 50}, "added_cations_1e14_per_cm2": {"Sm": 3.63, "V": 3.63}, "method": "Learned potentials made this structure. NEP89 quenched the two films, and PET-MAD relaxed them, and then, with every mass set to 25 u, melted the middle of the stack at 5000 K, held it at 3200 K for 4.5 ps, cooled it to 1400 K in 9 ps and then to 100 K, and relaxed it. r²SCAN in our DFT code at 500 eV (PAW, Γ point, dipole correction) then relaxed it for up to 12 steps, towards 0.12 eV/Å. Atoms tagged 0 stayed where the potentials put them, and those tagged 2 moved as one body. The undoped stacks' and crystalline oxides' values were calculated beforehand in our DFT code, with the same PAW files. A threshold shift is the vacuum step of a blank, which is the same stack with a layer of HfO₂, less this stack's. The learned potential is poor for open 4f shells, so it melted Y in place of Sm, and only the DFT relaxation tells the two apart. There Sm is trivalent, with its 4f electrons held in the core, so their levels are left out of the gap.", "check_against_measurements": "This method missed its check: for six elements, differences between mean shifts were 0.32 V off, where 0.25 was allowed and predicting no change gives 0.44. That supports a large change's direction, and not its size. The other quantities are unchecked. No measured shift was compared for Sm. No measured shift was compared for V.", "limits": "There is no silicon channel, gate metal or fixed charge, and the layer was put at the interface by hand. The potentials have no explicit long-range electrostatics. PET-MAD's energies favour large dipoles more than r²SCAN's do, so it probably exaggerates differences between layers. The slab's free faces can set its gap. The melt's height is fixed by an assumed volume for each oxide, which the added thickness mostly repeats.", "note": "This is one small glass. Its step scatters from glass to glass by 0.6 to 1.2 V, depending on the layer, so only the mean of many is a prediction. A state's shares are as our DFT code divides it among the atoms, and another division would give other shares.", "caution": "Some of these results are doubtful; see the notes after them.", "zero_of_the_shifts": "The blank only adds HfO₂ to HfO₂, which should shift nothing, yet its vacuum step lies 0.26 ± 0.05 V from that of the stack with no layer, for an unknown cause. So the zero of these shifts is unsure by about that much, and those from the blank were mostly more negative than the measured ones. This layer's mean shift is negative from the blank and positive from the stack with no layer, so the calculation doesn't show which way it moves a threshold.", "threshold_shift_of_all_cells_V": {"mean": -0.241, "standard_error": 0.066, "cells": 127, "mean_from_the_stack_with_no_layer": 0.026}, "r2SCAN": {"vacuum_step_hafnia_less_silica_eV": -1.038, "slab_gap_eV": 2.357, "highest_filled_state_shares": {"O": 0.95, "Si": 0.0, "Hf": 0.04, "V": 0.0, "Sm": 0.0}, "lowest_empty_state_shares": {"O": 0.25, "Si": 0.0, "Hf": 0.04, "V": 0.7, "Sm": 0.0}, "threshold_shift_V": -0.824, "largest_force_left_eV_per_angstrom": 0.107, "dopants": {"Sm": {"effective_coordination_number": 6.12, "oxygen_bond_angstrom": 2.362, "share_of_its_oxygens_on_Si": 0.15, "share_of_its_oxygens_on_Hf": 0.55}, "V": {"effective_coordination_number": 3.71, "oxygen_bond_angstrom": 1.721, "share_of_its_oxygens_on_Si": 0.12, "share_of_its_oxygens_on_Hf": 0.41}}, "Si_O_Si_bridges": 46, "oxygens_on_one_Si": 4, "O_O_bonds": 0}, "structure_from_the_learned_potentials": {"cell_angstrom": [10.5, 10.5, 29.0], "elements": "O O O O Si O Si O O O O O Si O O Si Si Si O Si Si O O O Si O Si O O Si O O O Si O O O O O Si Si O O Si O O O O O Si Si O O O O O O Si Si O Si O O O Si Si O O Si O O Si O Hf Hf O O O O O O O O O O O O Hf O O Hf Hf O O O Hf Hf O O Hf O Hf Hf O Hf Hf Hf Hf O O Hf O Hf O O O O O O O O O O Hf O O O O Hf Hf Hf Hf O O O O Hf O Hf O O Hf O O V V O O O O O O O O O V Sm V O Sm Sm O O O O O O Sm", "tags": "010011110010000101000110111100010010000011101100100010111111000110101101212112222211122112221222111211121121112222121111211121222112122222212111111111111111111111111111", "positions_angstrom": [[7.958, 3.794, 7.372], [6.146, 8.486, 9.765], [5.118, 6.359, 5.072], [9.864, 5.05, 5.821], [2.859, 9.796, 9.228], [0.685, 2.868, 9.422], [3.293, 4.286, 10.89], [6.442, 10.018, 11.824], [9.252, 0.925, 7.523], [0.346, 1.408, 5.39], [4.646, 3.485, 11.374], [6.62, 9.999, 7.386], [1.799, 3.466, 8.334], [5.679, 4.941, 7.16], [5.818, 0.955, 5.213], [1.3, 8.242, 11.242], [1.825, 1.175, 6.068], [6.124, 8.47, 11.411], [1.164, 7.209, 6.279], [4.845, 2.131, 5.763], [5.746, 4.946, 5.528], [6.403, 3.555, 9.427], [6.896, 2.176, 11.651], [1.703, 10.051, 6.073], [0.918, 1.395, 10.03], [4.686, 8.023, 12.029], [8.071, 6.11, 11.591], [7.012, 4.847, 11.583], [5.318, 7.782, 7.401], [0.31, 5.913, 6.853], [3.46, 8.271, 5.727], [2.044, 4.161, 11.902], [8.858, 8.914, 8.552], [5.643, 9.071, 8.335], [2.584, 9.002, 10.606], [2.117, 8.838, 8.152], [7.311, 4.863, 5.063], [4.976, 3.59, 5.011], [1.847, 2.175, 7.356], [2.095, 8.552, 6.553], [9.48, 7.475, 9.173], [0.372, 9.24, 12.101], [7.78, 0.551, 9.766], [9.296, 1.217, 5.894], [9.336, 5.701, 12.519], [3.042, 3.859, 9.3], [4.357, 10.012, 8.653], [9.771, 6.56, 7.878], [8.485, 6.563, 10.066], [6.4, 3.652, 7.844], [5.002, 7.804, 5.801], [8.697, 2.614, 5.318], [0.337, 7.644, 10.082], [8.28, 0.032, 5.344], [10.355, 0.228, 9.656], [8.845, 0.487, 12.198], [3.786, 5.857, 10.878], [8.986, 0.012, 8.82], [7.47, 0.688, 11.364], [2.037, 7.196, 12.277], [6.719, 10.214, 5.748], [3.318, 1.574, 5.49], [5.481, 2.404, 7.274], [0.782, 1.411, 11.65], [10.418, 0.248, 12.4], [8.514, 4.124, 5.875], [2.34, 0.796, 9.529], [6.064, 8.851, 5.124], [6.228, 3.538, 11.028], [7.219, 7.447, 12.047], [1.253, 4.799, 7.585], [3.658, 6.781, 12.203], [6.261, 2.574, 22.165], [8.921, 9.982, 16.55], [7.726, 2.571, 23.557], [10.168, 0.873, 20.227], [2.482, 6.478, 18.131], [1.008, 6.074, 22.168], [1.008, 9.578, 22.164], [1.011, 2.577, 22.174], [8.984, 9.587, 21.967], [3.772, 7.828, 23.924], [5.381, 6.082, 18.418], [1.638, 2.768, 14.976], [5.933, 3.697, 17.142], [6.578, 4.32, 23.987], [3.735, 9.588, 21.968], [0.946, 1.013, 18.513], [2.418, 7.92, 20.231], [3.77, 4.326, 23.934], [5.148, 7.822, 22.458], [7.73, 6.071, 23.556], [4.97, 9.498, 18.405], [1.333, 7.827, 23.977], [8.986, 2.575, 21.975], [5.142, 0.824, 22.457], [9.313, 6.328, 16.367], [5.767, 5.94, 15.761], [4.751, 2.229, 18.404], [10.392, 0.827, 22.459], [7.556, 9.557, 18.078], [6.169, 0.832, 18.564], [8.825, 9.663, 19.895], [6.583, 7.822, 23.983], [3.702, 5.993, 19.806], [3.558, 9.664, 19.926], [7.73, 9.576, 23.554], [3.517, 2.698, 19.848], [7.649, 0.814, 20.059], [4.968, 0.704, 20.357], [2.48, 6.074, 23.554], [6.258, 9.573, 22.168], [2.479, 2.575, 23.562], [9.018, 4.326, 23.931], [2.412, 4.387, 19.604], [1.326, 0.824, 23.986], [10.362, 2.745, 18.418], [3.381, 4.591, 16.097], [10.215, 7.793, 20.253], [7.635, 4.445, 19.136], [9.017, 0.824, 23.932], [2.312, 2.414, 17.847], [7.669, 7.891, 20.17], [8.95, 6.121, 19.804], [6.575, 0.824, 23.983], [9.586, 2.915, 14.538], [3.768, 0.827, 23.93], [1.33, 4.328, 23.989], [10.395, 7.827, 22.455], [6.291, 7.901, 18.749], [8.844, 2.621, 19.663], [10.394, 4.324, 22.463], [4.8, 4.315, 20.382], [8.985, 6.077, 21.971], [9.022, 7.828, 23.924], [3.738, 6.072, 21.971], [2.479, 9.579, 23.552], [3.735, 2.579, 21.976], [5.142, 4.32, 22.462], [10.332, 6.241, 18.146], [6.259, 6.07, 22.172], [1.204, 7.907, 18.711], [4.942, 7.814, 20.308], [9.854, 4.4, 20.367], [4.636, 5.051, 14.983], [6.728, 5.002, 17.681], [3.966, 5.932, 13.564], [2.385, 0.881, 19.987], [5.357, 0.603, 16.54], [8.052, 0.594, 15.285], [0.038, 0.905, 16.538], [2.394, 9.548, 18.096], [8.059, 4.724, 16.36], [7.814, 6.712, 17.917], [9.256, 8.208, 15.801], [3.94, 9.86, 16.671], [3.881, 2.34, 16.251], [0.282, 1.8, 15.033], [10.236, 9.606, 18.339], [0.527, 4.666, 13.4], [1.484, 4.529, 17.54], [0.335, 0.459, 13.952], [7.776, 1.932, 17.831], [2.896, 0.369, 15.819], [0.347, 5.416, 15.542], [5.337, 3.47, 14.693], [4.206, 8.526, 15.855], [7.447, 2.593, 15.683]]}, "structure_after_r2SCAN": {"cell_angstrom": [10.5, 10.5, 29.0], "elements": "O O O O Si O Si O O O O O Si O O Si Si Si O Si Si O O O Si O Si O O Si O O O Si O O O O O Si Si O O Si O O O O O Si Si O O O O O O Si Si O Si O O O Si Si O O Si O O Si O Hf Hf O O O O O O O O O O O O Hf O O Hf Hf O O O Hf Hf O O Hf O Hf Hf O Hf Hf Hf Hf O O Hf O Hf O O O O O O O O O O Hf O O O O Hf Hf Hf Hf O O O O Hf O Hf O O Hf O O V V O O O O O O O O O V Sm V O Sm Sm O O O O O O Sm", "tags": "010011110010000101000110111100010010000011101100100010111111000110101101212112222211122112221222111211121121112222121111211121222112122222212111111111111111111111111111", "positions_angstrom": [[7.958, 3.794, 7.372], [6.199, 8.54, 9.748], [5.118, 6.359, 5.072], [9.864, 5.05, 5.821], [2.849, 9.828, 9.206], [0.694, 2.883, 9.422], [3.345, 4.397, 10.777], [6.451, 10.112, 11.808], [9.252, 0.925, 7.523], [0.346, 1.408, 5.39], [4.672, 3.619, 11.341], [6.62, 9.999, 7.386], [1.799, 3.466, 8.334], [5.679, 4.941, 7.16], [5.818, 0.955, 5.213], [1.202, 8.344, 11.222], [1.825, 1.175, 6.068], [6.103, 8.585, 11.378], [1.164, 7.209, 6.279], [4.845, 2.131, 5.763], [5.746, 4.946, 5.528], [6.428, 3.598, 9.424], [6.901, 2.248, 11.639], [1.703, 10.051, 6.073], [0.94, 1.404, 10.013], [4.606, 8.216, 11.883], [8.019, 6.223, 11.567], [7.036, 4.907, 11.602], [5.318, 7.782, 7.401], [0.31, 5.913, 6.853], [3.46, 8.271, 5.727], [2.086, 4.293, 11.744], [8.858, 8.914, 8.552], [5.643, 9.071, 8.335], [2.489, 9.093, 10.597], [2.117, 8.838, 8.152], [7.311, 4.863, 5.063], [4.976, 3.59, 5.011], [1.847, 2.175, 7.356], [2.095, 8.552, 6.553], [9.436, 7.481, 9.153], [0.338, 9.304, 12.181], [7.814, 0.592, 9.761], [9.296, 1.217, 5.894], [9.312, 5.965, 12.476], [3.09, 3.881, 9.223], [4.357, 10.012, 8.653], [9.771, 6.56, 7.878], [8.395, 6.613, 10.022], [6.4, 3.652, 7.844], [5.002, 7.804, 5.801], [8.697, 2.614, 5.318], [0.254, 7.703, 10.094], [8.28, 0.032, 5.344], [10.39, 0.222, 9.634], [8.865, 0.578, 12.177], [3.807, 5.99, 10.725], [9.003, 0.014, 8.821], [7.491, 0.769, 11.351], [1.967, 7.233, 12.171], [6.719, 10.214, 5.748], [3.318, 1.574, 5.49], [5.481, 2.404, 7.274], [0.841, 1.415, 11.624], [10.428, 0.344, 12.436], [8.514, 4.124, 5.875], [2.364, 0.842, 9.478], [6.064, 8.851, 5.124], [6.254, 3.614, 11.02], [7.13, 7.523, 12.04], [1.253, 4.799, 7.585], [3.62, 6.945, 12.017], [6.312, 3.262, 21.983], [9.031, 10.561, 16.377], [7.777, 3.26, 23.376], [10.214, 1.531, 20.066], [2.558, 7.144, 18.004], [1.059, 6.763, 21.986], [1.06, 10.267, 21.983], [1.062, 3.266, 21.993], [9.035, 10.276, 21.786], [3.823, 8.516, 23.742], [5.454, 6.752, 18.228], [1.744, 3.184, 14.697], [5.977, 4.386, 16.954], [6.629, 5.008, 23.805], [3.786, 10.277, 21.787], [1.003, 1.66, 18.392], [2.457, 8.619, 20.092], [3.822, 5.014, 23.753], [5.199, 8.511, 22.277], [7.782, 6.759, 23.375], [5.05, 10.17, 18.252], [1.384, 8.515, 23.795], [9.038, 3.263, 21.794], [5.193, 1.513, 22.275], [9.382, 6.961, 16.192], [5.877, 6.574, 15.541], [4.826, 2.876, 18.186], [10.443, 1.516, 22.278], [7.64, 10.221, 17.893], [6.246, 1.501, 18.391], [8.883, 10.331, 19.722], [6.635, 8.51, 23.801], [3.788, 6.643, 19.639], [3.622, 10.33, 19.755], [7.782, 10.264, 23.372], [3.614, 3.336, 19.665], [7.698, 1.476, 19.895], [5.018, 1.406, 20.173], [2.532, 6.763, 23.372], [6.309, 10.262, 21.987], [2.53, 3.264, 23.38], [9.069, 5.014, 23.749], [2.5, 5.028, 19.489], [1.378, 1.512, 23.804], [10.42, 3.381, 18.275], [3.467, 5.192, 15.973], [10.263, 8.477, 20.077], [7.695, 5.136, 18.96], [9.069, 1.512, 23.75], [2.372, 3.01, 17.694], [7.714, 8.562, 19.989], [9.004, 6.803, 19.627], [6.626, 1.513, 23.801], [9.705, 3.352, 14.294], [3.82, 1.516, 23.749], [1.381, 5.016, 23.807], [10.447, 8.515, 22.273], [6.356, 8.566, 18.555], [8.884, 3.307, 19.49], [10.446, 5.012, 22.281], [4.894, 4.978, 20.188], [9.036, 6.765, 21.789], [9.074, 8.516, 23.742], [3.789, 6.76, 21.789], [2.53, 10.267, 23.37], [3.786, 3.268, 21.795], [5.194, 5.009, 22.28], [10.38, 6.936, 17.977], [6.31, 6.758, 21.99], [1.279, 8.572, 18.563], [4.996, 8.483, 20.116], [9.914, 5.089, 20.174], [4.734, 5.602, 14.876], [6.797, 5.67, 17.49], [3.924, 6.201, 13.416], [2.438, 1.538, 19.847], [5.454, 1.188, 16.346], [8.123, 1.145, 15.146], [0.108, 1.576, 16.398], [2.484, 10.19, 17.932], [8.147, 5.364, 16.202], [7.873, 7.398, 17.706], [9.381, 8.824, 15.59], [4.092, 10.408, 16.496], [3.896, 2.869, 15.99], [0.369, 2.238, 14.818], [10.319, 10.272, 18.169], [0.7, 5.138, 13.283], [1.495, 5.146, 17.423], [0.31, 0.705, 13.966], [7.818, 2.639, 17.683], [2.988, 0.794, 15.593], [0.408, 5.991, 15.423], [5.419, 4.043, 14.509], [4.456, 9.044, 15.763], [7.512, 3.219, 15.443]]}, "notes_on_the_results": {"known_limit": "Where our DFT code holds a lanthanide's 4f shell in the core, it uses pslibrary's PAW files with an added f projector. That projector was set by agreement with VASP, so a repeat in VASP isn't wholly independent. "}, "run_times": ["melt and quench of 2 cells with the learned potential PET-MAD, 64 runs (168 atoms): 2,203 to 5,305 s each on 4 vCPUs (AMD EPYC, Intel Xeon).", "r²SCAN relaxation in our DFT code, 128 runs (168 atoms): 153 to 782 s each on 16 vCPUs (AMD EPYC, Intel Xeon).", "HSE06 single point in our DFT code, 4 runs (168 atoms): 536 to 917 s each on 16 vCPUs (AMD EPYC)."]}